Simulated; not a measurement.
{"formula": "Pt8Ga2As", "space_group": "P4/mmm", "property": "Bader charges", "method": {"name": "r²SCAN, with Bader's analysis of the density", "program": "our DFT code", "known_error": "In our tests on over 100 crystals, our DFT code's and VASP's mean charges of an element differed by 0.01 e in the median, and by about 0.3 e at most, in perchlorates, where our DFT code's match a calculation with all the electrons."}, "notes": ["Sites are numbered by element in the order of the structure's list, and are given only where an element's atoms differ by 0.05 e or more.", "A Bader charge is not an oxidation state: in a salt it's usually smaller, and in an alloy it also counts how the atoms share the space.", "Our own script averages the atoms' charges, and gives any maximum of the density on a bond between two like atoms of a non-metal or metalloid to those atoms.", "Electrons between the atoms, as in an electride, count as an atom's unless the density has a maximum there.", "The values leave out spin–orbit coupling."], "structure": {"cell": {"a": 3.933, "c": 10.987}, "sites": [["Pt", "2e", 0, 0.5, 0.5], ["Pt", "2g", 0, 0, 0.3236], ["Pt", "4i", 0, 0.5, 0.1456], ["Ga", "2h", 0.5, 0.5, 0.3239], ["As", "1a", 0, 0, 0]], "relaxed_in": "r²SCAN", "starting_structure": "a calculated one, made by putting other elements into a structure from the Materials Project or the Crystallography Open Database and relaxing it with the learned potential PET-OMat"}, "values": {"mean_charges_e": {"Pt": -0.31, "Ga": 1.02, "As": 0.4}, "charges_of_unlike_sites_e": {"Pt1": -0.34, "Pt2": -0.34, "Pt3": -0.27}, "mean_basin_volumes_Å3": {"Pt": 17.1, "Ga": 10.3, "As": 13.0}}, "ground_state": {"method": "r²SCAN", "program": "our DFT code", "energy_above_hull_meV_per_atom": 21, "magnetic_order": "none"}, "run_times": {"this_property": ["Our DFT code, r²SCAN single point with Bader charges (11 atoms, 486 k-points): 31 s on 4 vCPUs (AMD EPYC)."]}}